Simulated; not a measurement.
{"formula": "La3Si4", "space_group": "Immm", "property": "orbital make-up of the electronic states", "method": {"name": "r²SCAN, with Löwdin's projections of the states", "program": "our DFT code", "known_error": "In our tests on 61 crystals, our DFT code and VASP agreed within 0.05 eV on a centre and 1 point on a share nine times in ten, but another choice of orbitals often changes a share by 10 to 60% of itself, and typically moves a centre by 0.1 eV, or by 0.3 for an early metal's d and 0.7 for a metal's p."}, "notes": ["Our DFT code projects the states on free atoms' orbitals, made orthogonal by Löwdin's method, and our own script averages over energy, so counts and shares are approximate.", "A shell's centre is the mean energy of the middle 80% of its filled states, over all its element's atoms, and its marks are the means around their 10% and 90% points. Its count includes its share of the bonds, so a formally empty shell has one too.", "Energies are from the Fermi level, and states are counted down to −12 eV, or −17 for La 5d and Si 3p. A shell may have gaps between its marks, so its centre is a mean and needn't be a level. Weight in a distant band can pull a mark far out, and the centre too.", "Densities of states are of both spins, and are converged to about 5%, except beside narrow peaks and in dips. Those at the Fermi level are averaged over about 0.1 eV, so beside a steep edge they take in its tail.", "The rest of the states lies in shells that aren't named, such as most elements' outer s, or in no orbital, as between the atoms. Most metals' empty p shells aren't projected on, so their neighbours' counts and shares take in part of that weight.", "The d shell of La is wide enough to take in part of the neighbours' states, so its weight in the filled states and at the Fermi level can be too high.", "The f shell of La is empty in the free atom, so its count is mixed in from other states, and its weight in the filled states and at the Fermi level depends much on the projection."], "caution": "The crystal's structure or ground state is in some doubt; see the notes after the results.", "values": {"filled_shells": {"La 5d": {"electrons_per_atom": 2.3, "centre_eV": -2.12, "lower_mark_eV": -7.1, "upper_mark_eV": -0.3}, "La 4f": {"electrons_per_atom": 0.2, "centre_eV": -1.63, "lower_mark_eV": -5.3, "upper_mark_eV": -0.1}, "Si 3p": {"electrons_per_atom": 2.8, "centre_eV": -3.34, "lower_mark_eV": -7.6, "upper_mark_eV": -1.2}}, "states_at_the_fermi_level_per_eV_per_atom": 0.53, "mean_states_per_eV_per_atom_in_ranges_from_the_fermi_level": {"−1.5 to 0 eV": 0.47, "−0.3 to 0 eV": 0.48, "0 to 0.3 eV": 0.56, "0 to 1.5 eV": 0.69}, "shares_at_the_fermi_level_percent": {"La 5d": 52, "Si 3p": 27, "La 4f": 9, "the rest": 12}, "states_at_the_fermi_level_per_eV_per_atom_of_its_element": {"La 5d": 0.65, "La 4f": 0.11, "Si 3p": 0.25}}, "structure": {"cell": {"a": 4.01, "b": 4.579, "c": 18.288}, "sites": [["La", "2a", 0, 0, 0], ["La", "4j", 0.5, 0, 0.1823], ["Si", "4i", 0, 0, 0.4352], ["Si", "4j", 0.5, 0, 0.3603]], "relaxed_in": "r²SCAN", "starting_structure": "a calculated one from the Alexandria database"}, "ground_state": {"method": "r²SCAN", "program": "our DFT code", "energy_above_hull_meV_per_atom": 0, "magnetic_order": "ferromagnetic", "kind_of_order_is_decided_in_this_method": false}, "notes_on_the_results": {"notes": ["Within 1.5 eV of the Fermi level the density of states, per eV and atom and averaged over about 0.1 eV, is highest (0.93) at the upper end of that range. Within 1.5 eV of the Fermi level it is lowest (0.32) at −1.25 eV.", "The remaining notes are on the crystal's structure and ground state.", "The magnetic order is undecided, since a rougher run with opposed spins, which are slight within the atomic spheres, ended near or below parallel spins and wasn't followed up. DFT often gives a metal weak moments that the real one lacks, so this one's may not be real."]}, "run_times": {"this_property": ["Our DFT code, r²SCAN single point with density of states (7 atoms, 9×9×9 k-mesh, 17×17×17 k-mesh for the density of states, spin-polarised): 73 s on 16 vCPUs (AMD EPYC)."]}}